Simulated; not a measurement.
{"formula": "Gd2Sc2Si2C", "space_group": "I4/mmm", "property": "relaxed structure and formation energy", "method": {"name": "r²SCAN", "program": "dft", "known_error": "On alloys and other crystals with few anions or none in our tests, it missed measured formation enthalpies by 0.05 eV per atom and volumes by 1.5% on average. Its competing phases and elements may have used any of our builds. Put on one zero, their energies agreed within 0.13 meV per atom in nine of ten, but about one magnetic run in fifty ended in another state."}, "notes": ["A learned potential took the relaxation's first steps, and DFT finished it. No distortion of lower symmetry was looked for, except any that an order of spins or orbitals brings, so the crystal may be unstable against one.", "The hull is built from a list of measured and predicted phases of these elements, in the same method. Most of those were relaxed by a learned potential and then loosely by DFT, which in a few left the potential's cell as it was.", "In our tests the cohesive energies of 22 transition metals missed by 0.4 eV per atom on average, and a compound carries its elements' errors in proportion.", "The states at the Fermi level are averaged over about 0.1 eV.", "Our list of phases has no other structure of this formula, so none was compared.", "r²SCAN can choose the wrong magnetic order in a metal."], "values": {"formation_energy_eV_per_atom": -0.838, "energy_above_hull_meV_per_atom": 0, "cohesive_energy_eV_per_atom": 5.56, "band_gap_eV": 0.0, "states_at_fermi_level_per_eV_per_atom": 0.08, "unenhanced_sommerfeld_coefficient_mJ_per_K2_per_mol_of_atoms": 0.18, "density_g_per_cm3": 5.36, "volume_Å3_per_atom": 20.92, "magnetic_order": "antiferromagnetic", "kind_of_order_is_decided_in_this_method": true, "net_moment_μB_per_formula_unit": 0.0, "dimensions_of_bonding": 3, "is_polar": false, "nearest_neighbours_Å": {"Sc–C": 2.2, "Gd–C": 2.51, "Sc–Si": 2.96}, "neighbours": {"Gd": "1 C at 2.51 Å, 5 Si (1 at 3.09 and 4 at 3.15 Å) and 4 Sc at 3.34 Å", "Sc": "2 C at 2.20 Å (180° apart), 4 Si at 2.96 Å, 4 Sc at 3.11 Å and 4 Gd at 3.34 Å", "Si": "4 Sc at 2.96 Å and 5 Gd (1 at 3.09 and 4 at 3.15 Å)", "C": "4 Sc at 2.20 Å and 2 Gd at 2.51 Å [CSc₄Gd₂ octahedron]"}, "shortest_distances_of_other_pairs_Å": {"Si–Si": 3.96}, "lowest_mixture_of_other_formulas": [{"formula": "Gd5Si4", "space_group": "Pnma", "share_of_atoms": 0.514, "formation_energy_eV_per_atom": -0.817, "structure_is_from": "the Materials Project"}, {"formula": "Sc3SiC", "space_group": "Pm-3m", "share_of_atoms": 0.286, "formation_energy_eV_per_atom": -0.78, "structure_is_by_analogy": true}, {"formula": "Sc4C3", "space_group": "I-43d", "share_of_atoms": 0.2, "formation_energy_eV_per_atom": -0.641, "structure_is_from": "the Materials Project"}], "energy_above_that_mixture_meV_per_atom": -67}, "structure": {"cell": {"a": 4.395, "c": 15.164}, "sites": [["Gd", "4e", 0, 0, 0.1657], ["Sc", "4c", 0, 0.5, 0], ["Si", "4e", 0, 0, 0.3693], ["C", "2a", 0, 0, 0]], "relaxed_in": "r²SCAN", "before_relaxation": {"source": "a guess, made by putting other elements into another crystal's structure, and relaxing or resizing it with learned potentials", "space_group": "I4/mmm", "cell": {"a": 4.4, "c": 15.156}, "sites": [["Gd", "4e", 0, 0, 0.1659], ["Sc", "4c", 0, 0.5, 0], ["Si", "4e", 0, 0, 0.369], ["C", "2a", 0, 0, 0]]}}, "notes_on_the_results": {"notes": ["The formation energy is relative to ferromagnetic hcp Gd, hcp Sc (ferromagnetic in r²SCAN, unlike the real metal; the moments lower that metal by about 40 meV per Sc atom), diamond Si and graphite.", "The relaxed crystal is itself among the listed phases, one built by analogy with a form of Y₂Sc₂Si₂C.", "It has no gap, as the valence and conduction bands overlap, by at least 0.25 eV."]}, "run_times": {"relaxation_and_ground_state": ["The learned potential PET-OMat, first guess at the structure, which DFT may not use (7 atoms): 14 s on 4 vCPUs (Intel Xeon).", "r²SCAN single point, 8 runs (spin-polarised): from 8 s (7 atoms, 64 k-points) to 42 s (14 atoms, 128 k-points, light settings) on 4 vCPUs (Intel Xeon), summing to 3.3 min.", "r²SCAN single point, 5 runs (14 atoms, spin-polarised): from 7 s (144 k-points, light settings) to 25 s (128 k-points, light settings) on 16 vCPUs, summing to 83 s.", "r²SCAN relaxation (7 atoms, 288 k-points, spin-polarised, 5 steps): 10 s on 16 vCPUs (Intel Xeon).", "r²SCAN single point with band energies, 3 runs (14 atoms, 288 k-points, spin-polarised): from 17 s (bands at 30 k-points) to 98 s (bands at 239 k-points) on 16 vCPUs, summing to 2.7 min.", "Together these used 82 vCPU-minutes."]}}